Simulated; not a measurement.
{"formula": "Ca5(PO4)3Cl", "space_group": "P6_3/m", "property": "Bader charges", "method": {"name": "r²SCAN, with Bader's analysis of the density", "program": "our DFT code", "known_error": "In our tests on over 100 crystals, our DFT code's and VASP's mean charges of an element differed by 0.01 e in the median, and by about 0.3 e at most, in perchlorates, where our DFT code's match a calculation with all the electrons."}, "notes": ["A Bader charge is not an oxidation state: in a salt it's usually smaller, and in an alloy it also counts how the atoms share the space.", "Our own script averages the atoms' charges, and gives any maximum of the density on a bond between two like atoms of a non-metal or metalloid to those atoms.", "The remaining notes are on the crystal's structure and ground state.", "The gap in r²SCAN is typically 20 to 30% too narrow, by our tests."], "structure": {"cell": {"a": 9.709, "c": 6.674}, "sites": [["Ca", "4f", "1/3", "2/3", 0.0046], ["Ca", "6h", 0.2627, 0.0167, 0.25], ["P", "6h", 0.4121, 0.3792, 0.25], ["O", "6h", 0.1458, 0.6472, 0.25], ["O", "6h", 0.5344, 0.131, 0.25], ["O", "12i", 0.0855, 0.3554, 0.5644], ["Cl", "2b", 0, 0, 0]], "relaxed_in": "r²SCAN", "starting_structure": "a calculated one from the Materials Project"}, "values": {"mean_charges_e": {"Ca": 1.66, "P": 3.87, "O": -1.59, "Cl": -0.83}, "mean_basin_volumes_Å3": {"Ca": 12.0, "P": 2.8, "O": 14.8, "Cl": 26.7}}, "ground_state": {"method": "r²SCAN", "program": "our DFT code", "energy_above_hull_meV_per_atom": 0, "magnetic_order": "none"}, "run_times": {"this_property": ["Our DFT code, r²SCAN single point with Bader charges (42 atoms, 96 k-points): 15 s on 16 vCPUs (AMD EPYC)."]}}